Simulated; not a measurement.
{"formula": "CuMgSi4O10", "space_group": "P4/ncc", "property": "effective masses", "method": {"name": "r²SCAN without spin–orbit coupling or phonons, as the bare bands' conductivity masses, averaged over each edge's carriers at 300 K", "program": "The DFT code and BoltzTraP2 26.3.1"}, "notes": ["A carrier's mass is the harmonic mean over directions.", "The distance to the next band is the least at one k-point, among the states within 0.1 eV of the edge.", "A density-of-states mass is that of one band with both spins which would hold as many carriers.", "The moments are held in their order, which a real crystal may have lost at 300 K. Another order, even of nearly the same energy, can halve or double a heavy mass.", "Values are capped at 50 mₑ. A heavier mass is only rough, and the interpolation's noise can make it far too light.", "The remaining notes are on the crystal's structure and ground state.", "r²SCAN can choose the wrong magnetic order, or give one to a crystal that really has none."], "caution": "Some of these results are doubtful; see the notes after them.", "values": {"electron_mass_mₑ": "over 50", "electron_masses_by_direction_mₑ": {"in the ab plane": "over 50", "along c": "over 50"}, "electron_density_of_states_mass_mₑ": 20, "effective_density_of_conduction_states_at_300_K_per_cm3": 2.3e+21, "conduction_bottom_at": "Γ", "distance_to_the_next_conduction_band_of_its_spin_eV": 0.0, "distance_to_the_conduction_bottom_of_the_other_spin_eV": 2.26, "hole_mass_mₑ": 6.2, "hole_masses_by_direction_mₑ": {"in the ab plane": 4.2, "along c": "over 50"}, "hole_density_of_states_mass_mₑ": 3.8, "effective_density_of_valence_states_at_300_K_per_cm3": 1.9e+20, "valence_top_at": "Γ", "distance_to_the_next_valence_band_of_its_spin_eV": 0.0, "distance_to_the_valence_top_of_the_other_spin_eV": 0.66}, "structure": {"origin_choice": 2, "cell": {"a": 7.162, "c": 14.687}, "sites": [["Cu", "4c", 0.25, 0.25, 0.0714], ["Mg", "4b", 0.75, 0.25, 0], ["Si", "16g", 0.0086, 0.5815, 0.1434], ["O", "8f", 0.5515, 0.4485, 0.25], ["O", "16g", 0.0042, 0.6959, 0.6223], ["O", "16g", 0.0096, 0.6666, 0.4253]], "relaxed_in": "r²SCAN", "starting_structure": "a calculated one from the Alexandria database"}, "ground_state": {"method": "r²SCAN", "program": "dft", "energy_above_hull_meV_per_atom": 61, "magnetic_order": "ferromagnetic", "kind_of_order_is_decided_in_this_method": false}, "notes_on_the_results": {"notes": ["Electrons, whose edge lies at Γ: 74 mₑ in the ab plane and 660 along c, with a harmonic mean of 100. Their density-of-states mass, that of one band with both spins which would hold as many carriers as all their valleys do, is 20.3 mₑ. At the edge's own wavevector, the next band of its spin lies 0.01 eV higher. Among the states within 0.1 eV of the edge, that vertical distance falls to zero. The other spin's edge lies about 2.26 eV higher.", "Holes, whose edge lies at Γ: 4.23 mₑ in the ab plane and 110 along c, with a harmonic mean of 6.23. Their density-of-states mass, that of one band with both spins which would hold as many carriers as all their valleys do, is 3.82 mₑ. At the edge's own wavevector, the next band of its spin lies 0.02 eV lower. Among the states within 0.1 eV of the edge, that vertical distance falls to zero. The other spin's edge lies about 0.66 eV lower.", "The gap of these bands, 2.05 eV, is well under HSE06's, 4.48, but HSE06 can overstate the gaps of such compounds, so either may be the nearer.", "The interpolation failed our checks on a uniform k-mesh of 64 points, so these masses are from one of 192, with any finer points near the band edges.", "A check of the slopes at some points suggests that the interpolation makes the electrons about 8% too light.", "The remaining notes are on the crystal's structure and ground state.", "The magnetic order is undecided, since the lowest states are too close to rank with confidence.", "The gap depends on the order: in r²SCAN and on the same k-points, another state, with opposed spins and no net moment, has a gap that is 0.07 eV wider.", "Without a U, the gap in r²SCAN of a compound with moments on an open d shell can be several times too narrow."], "on_the_method": {"known_error": "We have no test on magnets or on bands as narrow as its electrons' and holes', whose masses depend strongly on the functional, and whose real carriers often hop as small polarons."}}, "run_times": {"this_property": ["r²SCAN single point with band energies, 14 runs (64 atoms, 64 k-points, spin-polarised): from 48 s (bands at 1 k-point) to 6.9 min (bands at 160 k-points) on 16 vCPUs (Intel Xeon), summing to 56 min.", "BoltzTraP2, band interpolation and Boltzmann transport, 2 runs (64 atoms, 8 bands): 2 s (53 irreducible k-points) and 2 s (112 irreducible k-points) on 4 vCPUs (AMD EPYC).", "Together these used 15 vCPU-hours."]}}